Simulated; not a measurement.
{"formula": "Ba2InTe4", "space_group": "P-1", "property": "relaxed structure and formation energy", "method": {"name": "r²SCAN+rVV10", "program": "dft"}, "notes": ["A learned potential took the relaxation's first steps, and DFT finished it. No distortion of lower symmetry was looked for, except any that an order of spins or orbitals brings, so the crystal may be unstable against one.", "The values with spin–orbit coupling rest on a further run, with no atom moved. All the others leave it out.", "The hull is built from a list of measured and predicted phases of these elements, in the same method. Most of those were relaxed by a learned potential and then loosely by DFT, which in a few left the potential's cell as it was.", "A label such as Ba1 counts that element's sites, in the structure's order.", "The formation energy is relative to bcc Ba, fcc In and trigonal Te.", "Our list of phases has no other structure of this formula, so none was compared.", "Without spin–orbit coupling, a narrow gap in r²SCAN+rVV10 of a compound of Sb, Te, Hg or Tl can be too wide as well as too narrow."], "structure": {"cell": {"a": 6.916, "b": 11.169, "c": 14.346, "alpha": 104.55, "beta": 90.18, "gamma": 91.07}, "sites": [["Ba", "2i", 0.2407, 0.0781, 0.3753], ["Ba", "2i", 0.2533, 0.4411, 0.1119], ["Ba", "2i", 0.2575, 0.6207, 0.4773], ["Ba", "2i", 0.2556, 0.8919, 0.8496], ["In", "2i", 0.146, 0.8026, 0.1056], ["In", "2i", 0.3405, 0.2037, 0.6975], ["Te", "2i", 0.0487, 0.3558, 0.3117], ["Te", "2i", 0.2388, 0.3339, 0.5676], ["Te", "2i", 0.2443, 0.0446, 0.1133], ["Te", "2i", 0.246, 0.6227, 0.9432], ["Te", "2i", 0.2592, 0.2187, 0.8898], ["Te", "2i", 0.2609, 0.9536, 0.6042], ["Te", "2i", 0.2526, 0.7476, 0.2803], ["Te", "2i", 0.4514, 0.3561, 0.3088]], "relaxed_in": "r²SCAN+rVV10", "before_relaxation": {"source": "a guess, made by putting other elements into another crystal's structure, and relaxing or resizing it with learned potentials", "space_group": "P-1", "cell": {"a": 6.982, "b": 11.248, "c": 14.49, "alpha": 104.15, "beta": 90.31, "gamma": 91.04}, "sites": [["Ba", "2i", 0.2389, 0.0756, 0.3746], ["Ba", "2i", 0.2534, 0.4362, 0.1102], ["Ba", "2i", 0.2567, 0.6168, 0.4783], ["Ba", "2i", 0.2569, 0.8912, 0.8514], ["In", "2i", 0.151, 0.8005, 0.1089], ["In", "2i", 0.334, 0.2038, 0.6976], ["Te", "2i", 0.0524, 0.3506, 0.3094], ["Te", "2i", 0.2377, 0.329, 0.5639], ["Te", "2i", 0.2449, 0.0401, 0.1127], ["Te", "2i", 0.246, 0.6236, 0.9473], ["Te", "2i", 0.2508, 0.2165, 0.8883], ["Te", "2i", 0.2624, 0.9534, 0.6092], ["Te", "2i", 0.2653, 0.7426, 0.2797], ["Te", "2i", 0.4495, 0.3544, 0.308]]}}, "values": {"formation_energy_eV_per_atom": -1.374, "energy_above_hull_meV_per_atom": 17, "cohesive_energy_eV_per_atom": 3.82, "band_gap_eV": 0.76, "gap_is_direct": false, "least_direct_gap_eV": 0.79, "density_g_per_cm3": 5.57, "volume_Å3_per_atom": 38.3, "magnetic_order": "none", "formation_energy_with_spin_orbit_eV_per_atom": -1.369, "band_gap_with_spin_orbit_eV": 0.71, "least_direct_gap_with_spin_orbit_eV": 0.72, "dimensions_of_bonding": 3, "is_polar": false, "nearest_neighbours_Å": {"In–Te": 2.73, "Te–Te": 2.79, "Ba–Te": 3.44}, "neighbours": {"Ba1 and Ba4": "8 Te at 3.44 to 3.88 Å", "Ba2": "7 Te at 3.48 to 3.66 Å", "Ba3": "9 Te at 3.47 to 3.75 Å", "In1 and In2": "4 Te at 2.73 to 2.86 Å [InTe₄, with angles of 97 to 135°]", "Te1 and Te8": "1 Te at 2.79 Å and 5 Ba at 3.48 to 3.74 Å", "Te2, Te3 and Te4": "1 In at 2.73 to 2.77 Å and 4 Ba at 3.44 to 3.75 Å", "Te5": "2 In at 2.78 and 2.81 Å (104° apart) and 2 Ba at 3.52 and 3.55 Å", "Te6": "1 In at 2.82 Å and 5 Ba at 3.49 to 3.88 Å", "Te7": "2 In at 2.82 and 2.86 Å (106° apart) and 3 Ba (1 at 3.47, 1 at 3.60 and 1 at 3.66 Å)"}, "lowest_mixture_of_other_formulas": [{"formula": "BaIn2Te4", "space_group": "Cccm", "share_of_atoms": 0.5, "formation_energy_eV_per_atom": -0.959, "structure_is_from": "the Materials Project"}, {"formula": "BaTe", "space_group": "Fm-3m", "share_of_atoms": 0.286, "formation_energy_eV_per_atom": -2.114, "structure_is_from": "the Materials Project"}, {"formula": "BaTe2", "space_group": "I4/mcm", "share_of_atoms": 0.214, "formation_energy_eV_per_atom": -1.433, "structure_is_from": "the Materials Project"}], "energy_above_that_mixture_meV_per_atom": 17}, "notes_on_the_results": {"notes": ["Through its 7 to 9 Te, each Ba shares faces with 1 to 7 Ba, edges with 1 to 5 Ba and 1 to 3 In, and corners with 5 to 8 Ba and 1 to 4 In. Through its 4 Te, In1 shares edges with 5 Ba, and corners with 3 Ba and 2 In (In–Te–In 104 to 106°). Through its 4 Te, In2 shares edges with 4 Ba, and corners with 6 Ba and 2 In (In–Te–In 104 to 106°).", "No moments survive from a start with parallel spins.", "The band gap is indirect, from a point near k = (0.38, 0.02, −0.47) to the zone-boundary point k = (0.5, 0, 0). At their nearest, the two edges' k-points lie 0.24 Å⁻¹ apart. The least direct gap lies at the zone-boundary point k = (0.5, 0, 0). Here k is in the reciprocal axes of the conventional cell."], "on_the_method": {"known_error": "On compounds with a large volume per atom in our tests, it missed measured formation enthalpies by 0.06 eV per atom and volumes by 1.7% on average. Its competing phases and elements may have used any of our builds. Put on one zero, their energies agreed within 0.13 meV per atom in nine of ten, but about one magnetic run in fifty ended in another state."}}, "run_times": {"relaxation_and_ground_state": ["The learned potential PET-MAD, first guess at the structure, which DFT may not use (28 atoms): 15 s on 4 vCPUs (Intel Xeon).", "r²SCAN+rVV10 single point, 2 runs (28 atoms, 12 k-points): 16 s and 29 s (spin-polarised) on 16 vCPUs.", "r²SCAN+rVV10 relaxation, 2 runs (28 atoms): 38 s (48 k-points, 2 steps) and 50 s (24 k-points, 7 steps) on 16 vCPUs (AMD EPYC).", "r²SCAN+rVV10 single point with band energies, 3 runs (28 atoms, 24 k-points): from 27 s (bands at 15 k-points) to 68 s (bands at 111 k-points) on 16 vCPUs (AMD EPYC), summing to 2.1 min.", "r²SCAN+rVV10+SOC single point with band energies (28 atoms, 12 k-points, bands at 12 k-points): 78 s on 16 vCPUs (Intel Xeon).", "Together these used 91 vCPU-minutes."]}}